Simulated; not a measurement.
{"formula": "NiPtZnIn", "space_group": "F-43m", "property": "Bader charges", "method": {"name": "r²SCAN, with Bader's analysis of the density", "program": "our DFT code", "known_error": "In our tests on over 100 crystals, our DFT code's and VASP's mean charges of an element differed by 0.01 e in the median, and by about 0.3 e at most, in perchlorates, where our DFT code's match a calculation with all the electrons."}, "notes": ["A Bader charge is not an oxidation state: in a salt it's usually smaller, and in an alloy it also counts how the atoms share the space.", "Our own script averages the atoms' charges, and gives any maximum of the density on a bond between two like atoms of a non-metal or metalloid to those atoms.", "Electrons between the atoms, as in an electride, count as an atom's unless the density has a maximum there.", "The values leave out spin–orbit coupling."], "structure": {"cell": {"a": 6.195}, "sites": [["Ni", "4a", 0, 0, 0], ["Pt", "4b", 0.5, 0.5, 0.5], ["Zn", "4c", 0.25, 0.25, 0.25], ["In", "4d", 0.75, 0.75, 0.75]], "relaxed_in": "r²SCAN", "starting_structure": "a calculated one from the Open Quantum Materials Database"}, "values": {"mean_charges_e": {"Ni": -0.1, "Pt": -1.11, "Zn": 0.48, "In": 0.73}, "mean_basin_volumes_Å3": {"Ni": 13.0, "Pt": 20.4, "Zn": 11.6, "In": 14.5}}, "ground_state": {"method": "r²SCAN", "program": "our DFT code", "energy_above_hull_meV_per_atom": 125, "magnetic_order": "none"}, "run_times": {"this_property": ["Our DFT code, r²SCAN single point with Bader charges (4 atoms, 15×15×15 k-mesh): 13 s on 4 vCPUs (AMD EPYC)."]}}